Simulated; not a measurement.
{"formula": "RbLi6OsO6", "space_group": "R-3m", "property": "magnetic ground state among collinear orders", "method": {"name": "r²SCAN", "program": "dft", "known_error": "On insulators without a U in our tests, it told rightly whether a magnet has a net moment or is an antiferromagnet in 124 of 135, missed measured ordered moments by 0.4 μB on average, and gave an order to 9 of 22 that really have none. Its competing phases and elements may have used any of our builds. Put on one zero, their energies agreed within 0.13 meV per atom in nine of ten, but about one magnetic run in fifty ended in another state."}, "notes": ["The moments are spins alone, and a site's is that within a sphere whose radius is about 0.4 of its atom's shortest bond. That holds only a third to three quarters of a 4d or 5d ion's spin.", "The values with spin–orbit coupling rest on a further run, with no atom moved and the spins started along c. All the others leave it out.", "With spin–orbit coupling a gap in r²SCAN is usually too narrow, so it needn't be nearer the real one than the gap without.", "The magnetic orders were compared without spin–orbit coupling, which is strong on Os, and can change which is lowest."], "caution": "Some of these results are doubtful; see the notes after them.", "structure": {"cell": {"a": 8.208, "c": 7.168}, "sites": [["Rb", "3a", 0, 0, 0], ["Li", "18g", 0.3401, 0, 0.5], ["Os", "3b", 0, 0, 0.5], ["O", "18h", 0.1175, 0.8825, 0.6534]], "relaxed_in": "r²SCAN", "starting_structure": "a calculated one, made by putting other elements into a structure from the Materials Project or the Crystallography Open Database and relaxing it with the learned potential PET-OMat"}, "values": {"magnetic_order": "antiferromagnetic", "kind_of_order_is_decided_in_this_method": true, "net_moment_μB_per_formula_unit": 0.0, "site_moments_μB": {"Os": [1.47, -1.47], "O": [0.11, -0.11]}, "with_spin_orbit": {"sizes_of_spin_moments_μB": {"Os": 1.42}}, "without_it_on_the_same_k_points": {"sizes_of_spin_moments_μB": {"Os": 1.47}}, "list_of_orders": [{"order": "the ground state's order (spins opposed in all of the Os–Os pairs at 5.31 Å)", "energy_meV_per_magnetic_atom": -10.2}, {"order": "spins opposed in 2/3 of the Os–Os pairs at 5.31 Å", "energy_meV_per_magnetic_atom": -6.2}, {"order": "spins opposed in half of the Os–Os pairs at 5.31 Å", "energy_meV_per_magnetic_atom": -4.3}, {"order": "spins opposed in 1/3 of the Os–Os pairs at 5.31 Å", "energy_meV_per_magnetic_atom": -3.1}, {"order": "parallel spins", "energy_meV_per_magnetic_atom": 0}]}, "ground_state": {"method": "r²SCAN", "program": "dft", "energy_above_hull_meV_per_atom": 0}, "notes_on_the_results": {"notes": ["By their coarse meshes of k-points, the list's energies can be several meV off.", "Spins are opposed in all of the Os–Os pairs at 5.31 Å and in none at 6.73 Å. The spins form alternating (001) layers, 2.4 Å apart.", "This is the lowest state found from six collinear starts. The list's distances and energies, per Os, are from rougher runs with fewer k-points, on the structure relaxed from parallel spins. With the full k-points, and relaxed only where that promised a gain, this state lies 10.2 meV per Os below parallel spins. Relaxing this order promised next to no gain, so its structure is the one to which the parallel start relaxed. The list leaves out the state without moments, which lies at +1291.", "Without a U, the gap in r²SCAN of a compound with moments on an open d shell can be several times too narrow."]}}